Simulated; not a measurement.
{"series": "The resistance of grain boundaries in RhAl (CsCl type): the misorientation of the (114) twin, on other planes through [1-10]", "what_changes": "the plane's inclination to (114). A member keeps its usual name, which may be another description of the same boundary.", "about": "These values are gathered from the members' own records, and the series may have further members that aren't given here. A pair of members is compared in the methods that have both. The methods disagree on it if two put it in opposite orders, each by more than any stated margin, and it's otherwise too close to tell if one is within that margin. Signs are counted likewise. A percentage is null where the mean size is within the margin. Agreement between methods doesn't show that they're right.", "quantities": [{"quantity": "the specific resistance at 300 K, in fΩ m²", "methods_and_checks": ["Landauer transmission from plane-wave DFT, in r²SCAN, PBEsol and LAK (the meta-GGA of Lebeda, Aschebrock and Kümmel), across one flat, ordered boundary that r²SCAN relaxed from potentials' proposals. The resistance leaves out the perfect crystals' ballistic one. We found no usable measurement of the resistance of a boundary or fault in such a compound. On elemental metals' clean boundaries this method missed its lab check, as in earlier studies, since real polycrystals resisted up to several times as much."], "members": [{"member": "Σ9 (114)[1-10] symmetric tilt boundary, at 0.0°", "r²SCAN": 3.65, "PBEsol": 3.55, "LAK": 3.81}, {"member": "Σ9 (111)/(-1-15)[1-10] asymmetric tilt boundary, at 35.3°", "note": "In r²SCAN, PBEsol and LAK: a crystal's potential in the slab strays from its bulk's by over 0.15 eV somewhere, so the slab may be too short. In the transmission's longer slab r²SCAN leaves a force of 0.13 eV/Å on a relaxed atom.", "r²SCAN": 6.74, "PBEsol": 6.38, "LAK": 7.38}, {"member": "Σ9 (552)/(-1-12)[1-10] asymmetric tilt boundary, at 54.7°", "r²SCAN": 3.86, "PBEsol": 3.7, "LAK": 4.19}, {"member": "Σ9 (221)[1-10] symmetric tilt boundary, at 90.0°", "r²SCAN": 2.25, "PBEsol": 2.22, "LAK": 2.34}], "agreement": {"margin": 0.02, "all methods": {"on_each_member's_sign": {"agree": 4, "disagree": 0}, "on_each_pair's_order": {"agree": 6, "disagree": 0}}, "PBEsol against r²SCAN": {"on_each_member's_sign": {"agree": 4, "disagree": 0}, "on_each_pair's_order": {"agree": 6, "disagree": 0}, "mean_difference": -0.162, "mean_absolute_difference_as_percent_of_the_mean_size": 3.9, "mean_absolute_difference_in_changes_between_members_as_percent_of_their_mean_size": 7.7}, "LAK against r²SCAN": {"on_each_member's_sign": {"agree": 4, "disagree": 0}, "on_each_pair's_order": {"agree": 6, "disagree": 0}, "mean_difference": 0.305, "mean_absolute_difference_as_percent_of_the_mean_size": 7.4, "mean_absolute_difference_in_changes_between_members_as_percent_of_their_mean_size": 13.3}}}]}